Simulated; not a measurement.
{"formula": "Cs6H2ClF3", "space_group": "C2/m", "property": "spin–orbit splittings at the band edges", "method": {"name": "r²SCAN with spin–orbit coupling", "program": "dft", "known_error": "In our tests on 11 semiconductors with no atom heavier than tellurium, r²SCAN's split-off energies were typically 5% under the measured ones (in Carrier and Wei, arXiv:cond-mat/0403409), while its gaps are usually too narrow, and its spin splittings have had only one test against measurement (Sakano et al., arXiv:1205.3005)."}, "notes": ["The bands, and so the gap, were made self-consistent with spin–orbit coupling, with no atom moved.", "The crystal has an inversion, which with time reversal keeps every level twofold, so no band's spins are split.", "Coordinates of k are in the reciprocal axes of the conventional cell.", "The remaining notes are on the crystal's structure and ground state.", "The gap in r²SCAN+rVV10 is typically 20 to 30% too narrow, by our tests."], "structure": {"cell": {"a": 19.31, "b": 4.375, "c": 8.909, "beta": 104.35}, "sites": [["Cs", "4i", 0.1635, 0, 0.5909], ["Cs", "4i", 0.1772, 0, 0.0783], ["Cs", "4i", 0.4958, 0, 0.2785], ["H", "4i", 0.3317, 0, 0.6648], ["Cl", "2a", 0, 0, 0], ["F", "2c", 0, 0, 0.5], ["F", "4i", 0.3348, 0, 0.1711]], "relaxed_in": "r²SCAN+rVV10", "starting_structure": "a calculated one from the Alexandria database"}, "values": {"r²SCAN_gap_without_the_coupling_eV": 3.75, "r²SCAN_gap_with_the_coupling_eV": 3.75, "valence_top_at": "near k = (0.5, 0.44, 0.42)", "conduction_bottom_at": "zone-boundary point k = (1, 0, 0)", "valence_spin_splitting_meV": 0, "valence_spin_splitting_coefficient_α_eV_Å": 0, "conduction_spin_splitting_meV": 0, "conduction_spin_splitting_coefficient_α_eV_Å": 0}, "ground_state": {"method": "r²SCAN+rVV10", "program": "dft", "energy_above_hull_meV_per_atom": 29, "magnetic_order": "none"}, "notes_on_the_results": {"notes": ["Without the coupling, neither edge is a threefold level that lies clear of the other bands, so no split-off energy is given."]}, "run_times": {"this_property": ["r²SCAN single point, 2 runs (12 atoms): 15 s (24 k-points) and 30 s (120 k-points) on 4 vCPUs (Intel Xeon).", "r²SCAN single point with band energies, 2 runs (12 atoms, 24 k-points): 7 s (bands at 64 k-points) and 10 s (bands at 57 k-points) on 16 vCPUs.", "r²SCAN single point with band energies (12 atoms, 24 k-points, bands at 30 k-points): 22 s on 4 vCPUs (Intel Xeon).", "r²SCAN+SOC single point with band energies (12 atoms, 24 k-points, with a search for the band edges over many further k-points): 13 s on 16 vCPUs (Intel Xeon).", "Together these used 12 vCPU-minutes."]}}